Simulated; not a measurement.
{"formula": "YPSe4", "space_group": "P-1", "property": "quasiparticle band gap", "method": {"name": "G₀W₀ from r²SCAN, without phonons or spin–orbit coupling, but for the values that name the coupling", "program": "dft", "known_error": "In our tests on 44 semiconductors without heavy atoms, none an oxide, G₀W₀ from r²SCAN missed the measured band gap by 0.15 eV on average, and was more often too wide."}, "notes": ["For the gap with spin–orbit coupling, each band edge is moved as the coupling moves it in r²SCAN.", "Excitons absorb light below this gap: by some tens of meV in a covalent semiconductor, by up to several tenths of an eV in an oxide, and by 1 to 4 eV where molecular ions or separate groups, such as NO₂⁻ or VO₄³⁻, hold them.", "The DFT code gives the quasiparticle levels, and our own scripts extrapolate them in plane waves and k-points and interpolate them onto a denser mesh of k-points.", "Coordinates of k are in the reciprocal axes of the conventional cell."], "caution": "Some of these results are doubtful; see the notes after them.", "structure": {"cell": {"a": 6.676, "b": 6.862, "c": 7.138, "alpha": 85.67, "beta": 87.79, "gamma": 83.23}, "sites": [["Y", "2i", 0.2076, 0.2061, 0.0648], ["P", "2i", 0.3048, 0.7625, 0.7968], ["Se", "2i", 0.0861, 0.0282, 0.7352], ["Se", "2i", 0.1123, 0.5257, 0.7595], ["Se", "2i", 0.3857, 0.7688, 0.0966], ["Se", "2i", 0.4287, 0.258, 0.386]], "relaxed_in": "r²SCAN+rVV10", "starting_structure": "a calculated one from the Open Quantum Materials Database"}, "values": {"band_gap_eV": 2.53, "gap_type": "indirect", "valence_top_at": "near k = (−0.4, 0.01, 0.11)", "conduction_bottom_at": "near k = (0.07, 0.01, 0.3)", "least_direct_gap_eV": 2.6, "least_direct_gap_at": "near k = (0.1, 0.01, 0.39)", "numerical_error_eV": 0.06, "quasiparticle_weight_at_valence_top": 0.76, "quasiparticle_weight_at_conduction_bottom": 0.79, "gap_between_the_same_states_in_r²SCAN_eV": 1.48, "gap_between_the_same_states_with_bare_exchange_eV": 7.8, "band_gap_with_spin_orbit_eV": 2.52, "least_direct_gap_with_spin_orbit_eV": 2.6}, "ground_state": {"method": "r²SCAN+rVV10", "program": "dft", "energy_above_hull_meV_per_atom": 0, "band_gap_eV": 1.46, "magnetic_order": "none"}, "notes_on_the_results": {"notes": ["Those differ slightly, which adds to the error of any difference between the runs, and can by itself fail a check.", "G₀W₀ starts from r²SCAN without rVV10, whose gap on this structure is 1.48 eV.", "On 16 k-points, with the screening and the empty bands cut off at 100 eV, G₀W₀'s gap is an unconverged 2.41 eV. Extrapolating the mesh, from 8 and 16 points, changes that by +0.02 eV. Extrapolating the basis, by runs with harder PAW files and cutoffs of up to 260 eV on a coarser mesh, and by a remainder that is fitted to higher cutoffs in small cells, changes it by +0.10 eV. An edge lies between the mesh's points, where the correction is interpolated. The numerical error is about ±0.06 eV, mostly from the basis.", "Spin–orbit coupling changes r²SCAN's gap by under 0.02 eV."]}, "run_times": {"this_property": ["G₀W₀@r²SCAN quasiparticle energies with their ground state, 2 runs (12 atoms, 815 bands, 100 eV screening cutoff): 23 s (2 k-points) and 61 s (8 k-points) on 4 vCPUs (Intel Xeon).", "G₀W₀@r²SCAN quasiparticle energies with their ground state (12 atoms, 16 k-points, 815 bands, 100 eV screening cutoff): 36 s on 16 vCPUs (Intel Xeon).", "G₀W₀@r²SCAN quasiparticle energies with their ground state, 2 runs (12 atoms, 2 k-points): 2.2 min (871 bands, 105 eV screening cutoff) and 11 min (1,638 bands, 165 eV screening cutoff) on 4 vCPUs (Intel Xeon).", "G₀W₀@r²SCAN quasiparticle energies with their ground state (12 atoms, 2 k-points, 3,161 bands, 260 eV screening cutoff): 8.3 min on 16 vCPUs (Intel Xeon).", "r²SCAN+rVV10 single point with band energies, 2 runs (12 atoms, 36 k-points): 22 s (bands at 6 k-points) and 26 s (bands at 5 k-points) on 4 vCPUs (Intel Xeon).", "r²SCAN single point (12 atoms, 36 k-points): 13 s on 4 vCPUs (AMD EPYC).", "r²SCAN single point (12 atoms, 140 k-points): 12 s on 16 vCPUs (AMD EPYC).", "r²SCAN single point with band energies, 3 runs (12 atoms, 36 k-points): from 9 s (bands at 45 k-points) to 14 s (bands at 131 k-points) on 16 vCPUs (AMD EPYC), summing to 34 s.", "r²SCAN+SOC single point with band energies (12 atoms, 36 k-points, with a search for the band edges over many further k-points): 38 s on 16 vCPUs (Intel Xeon).", "r²SCAN single point with band energies (12 atoms, 36 k-points, bands at 5 k-points): 13 s on 4 vCPUs (Intel Xeon).", "Together these used 3.8 vCPU-hours."]}}